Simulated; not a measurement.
{"formula": "Ca3SiO4Cl2", "space_group": "P2_1/c", "property": "dielectric response", "method": {"name": "r²SCAN perturbation theory, at 0 K", "program": "dft", "known_error": "In our tests against measurements, in r²SCAN, electronic permittivities of main-group and closed-shell compounds were typically 4% too high (65 crystals), and static ones under 20 were 4% off (85, mostly measured at room temperature)."}, "notes": ["The indices and the reflectance, at normal incidence, hold well below the gap and above the vibrations, and the polarisability is by Clausius and Mossotti's relation. A single permittivity is a mean over directions, and the single index and the reflectance follow from the mean electronic permittivity. The principal indices are listed lowest first, and the birefringence is their spread.", "Tensors have x along a and y in the plane of a and b, and a Born tensor is that of the atom at its site's listed position, with a row for each direction of the field. An element's sites are numbered in the structure's order.", "The listed frequencies are harmonic, at Γ and transverse, with each degenerate set given once. Stability away from Γ wasn't calculated.", "The remaining notes are on the crystal's structure and ground state.", "The gap in r²SCAN is typically 20 to 30% too narrow, by our tests."], "structure": {"cell": {"a": 9.806, "b": 6.716, "c": 10.853, "beta": 105.72}, "sites": [["Ca", "4e", 0.0732, 0.2179, 0.388], ["Ca", "4e", 0.3038, 0.7412, 0.4548], ["Ca", "4e", 0.4198, 0.0422, 0.7282], ["Si", "4e", 0.3805, 0.2498, 0.4699], ["O", "4e", 0.2664, 0.0833, 0.8939], ["O", "4e", 0.2793, 0.0695, 0.4957], ["O", "4e", 0.4842, 0.1975, 0.3799], ["O", "4e", 0.4849, 0.1878, 0.1086], ["Cl", "4e", 0.0087, 0.203, 0.6243], ["Cl", "4e", 0.2173, 0.6767, 0.6826]], "relaxed_in": "r²SCAN", "starting_structure": "a measured one from the Crystallography Open Database"}, "values": {"static_permittivity": 8.24, "electronic_permittivity": 2.85, "ionic_permittivity": 5.38, "refractive_index": 1.69, "principal_refractive_indices": [1.673, 1.697, 1.698], "birefringence": 0.026, "reflectance_below_the_gap": 0.066, "electronic_polarisability_Å3_per_formula_unit": 15.7, "static_permittivity_tensor": [[8.07, 0, -0.11], [0, 8.65, 0], [-0.11, 0, 7.99]], "electronic_permittivity_tensor": [[2.88, 0, 0], [0, 2.8, 0], [0, 0, 2.88]], "born_charges_e": [{"site": "Ca1", "mean": 2.38, "tensor": [[2.68, 0.06, 0.16], [0.09, 2.14, -0.17], [0.16, -0.17, 2.32]]}, {"site": "Ca2", "mean": 2.35, "tensor": [[2.33, -0.07, 0.02], [-0.1, 2.45, 0.19], [0.02, 0.07, 2.26]]}, {"site": "Ca3", "mean": 2.43, "tensor": [[2.07, 0.03, -0.17], [0.01, 2.46, 0.02], [-0.18, 0.02, 2.76]]}, {"site": "Si", "mean": 2.85, "tensor": [[3.08, 0.08, 0.08], [0.1, 2.71, -0.18], [0.08, -0.06, 2.76]]}, {"site": "O1", "mean": -1.91, "tensor": [[-1.98, -0.03, -0.19], [-0.03, -2.23, -0.23], [-0.16, -0.18, -1.52]]}, {"site": "O2", "mean": -1.94, "tensor": [[-2.01, -0.23, -0.19], [-0.26, -2.23, 0.16], [-0.21, 0.14, -1.58]]}, {"site": "O3", "mean": -1.9, "tensor": [[-2.08, 0.22, 0.34], [0.27, -1.66, -0.06], [0.35, -0.08, -1.96]]}, {"site": "O4", "mean": -1.9, "tensor": [[-1.75, 0.17, -0.21], [0.23, -1.68, 0.23], [-0.21, 0.22, -2.29]]}, {"site": "Cl1", "mean": -1.17, "tensor": [[-1.03, -0.06, 0.14], [-0.03, -1.08, -0.08], [0.14, -0.05, -1.41]]}, {"site": "Cl2", "mean": -1.18, "tensor": [[-1.33, -0.04, 0.03], [-0.04, -0.89, 0.02], [0.01, 0.01, -1.33]]}], "infrared_active_frequencies_cm-1": [65, 82, 91, 91, 101, 102, 120, 121, 129, 131, 138, 157, 160, 167, 169, 172, 178, 179, 189, 195, 202, 211, 217, 221, 231, 233, 239, 245, 246, 253, 259, 277, 283, 303, 311, 317, 321, 350, 350, 373, 402, 457, 462, 475, 499, 531, 538, 564, 567, 840, 845, 861, 868, 923, 949, 968, 985], "permittivity_that_each_adds": [0.0, 0.03, 0.0, 0.04, 0.72, 0.03, 0.29, 0.31, 0.04, 0.46, 0.0, 0.1, 0.0, 0.1, 0.04, 0.02, 0.45, 0.01, 0.02, 0.08, 0.0, 0.0, 0.03, 0.11, 0.04, 0.06, 0.08, 0.11, 0.06, 0.0, 0.56, 0.03, 0.1, 0.42, 0.11, 0.24, 0.06, 0.0, 0.16, 0.0, 0.02, 0.0, 0.11, 0.01, 0.0, 0.03, 0.0, 0.0, 0.07, 0.0, 0.0, 0.01, 0.1, 0.08, 0.0, 0.08, 0.0], "other_optical_frequencies_cm-1": [56, 77, 86, 87, 93, 95, 114, 115, 126, 127, 131, 134, 138, 147, 149, 149, 151, 167, 168, 174, 185, 194, 196, 203, 209, 215, 219, 219, 227, 233, 236, 238, 246, 257, 280, 280, 293, 299, 311, 313, 366, 366, 369, 369, 441, 466, 483, 498, 539, 564, 594, 595, 846, 846, 874, 883, 910, 928, 934, 959], "highest_polar_longitudinal_frequency_cm-1": 1012}, "ground_state": {"method": "r²SCAN", "program": "dft", "energy_above_hull_meV_per_atom": 0, "magnetic_order": "none"}, "notes_on_the_results": {"notes": ["Of the 5.38 that the ions add to the mean permittivity, 0.72 comes from the vibration at 101 cm⁻¹ (kinetic energy 73% Cl and 22% Ca), 0.56 from that at 259 cm⁻¹ (53% Ca and 38% O) and 0.46 from that at 131 cm⁻¹ (56% Cl and 42% Ca). The polar vibrations' mean frequency, weighted by what each adds and taken over inverse squares, is 163 cm⁻¹.", "The lowest optical vibration's kinetic energy is 54% Ca and 37% Cl, and the highest one's 56% O and 44% Si.", "The structure's symmetry forbids piezoelectricity."]}, "run_times": {"this_property": ["r²SCAN DFPT Γ-point phonons, permittivity and Born charges with their ground state (40 atoms, 18 k-points, further k-points of its own for the field's response): 73 s on 16 vCPUs (AMD EPYC)."]}}